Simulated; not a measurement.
{"formula": "La2Si3O9", "space_group": "C2/m", "property": "relaxed structure and formation energy", "method": {"name": "r²SCAN", "program": "dft", "known_error": "On oxides and halides in our tests, it missed measured formation enthalpies by 0.07 eV per atom and volumes by 1% on average. Its competing phases and elements may have used any of our builds. Put on one zero, their energies agreed within 0.13 meV per atom in nine of ten, but about one magnetic run in fifty ended in another state."}, "notes": ["A learned potential took the relaxation's first steps, and DFT finished it. No distortion of lower symmetry was looked for, except any that an order of spins or orbitals brings, so the crystal may be unstable against one.", "The hull is built from a list of measured and predicted phases of these elements, in the same method. Most of those were relaxed by a learned potential and then loosely by DFT, which in a few left the potential's cell as it was.", "A label such as La1 counts that element's sites, in the structure's order.", "The formation energy is relative to double hcp La, diamond Si and O₂ molecules.", "The gap in r²SCAN is typically 20 to 30% too narrow, by our tests."], "values": {"formation_energy_eV_per_atom": -3.318, "energy_above_hull_meV_per_atom": 72, "cohesive_energy_eV_per_atom": 6.71, "band_gap_eV": 5.13, "gap_is_direct": true, "least_direct_gap_eV": 5.13, "density_g_per_cm3": 5.35, "volume_Å3_per_atom": 11.22, "magnetic_order": "none", "dimensions_of_bonding": 3, "is_polar": false, "nearest_neighbours_Å": {"Si–O": 1.59, "La–O": 2.38}, "neighbours": {"La1": "11 O (8 at 2.44 to 2.69 and 3 at 3.21 to 3.31 Å) [3 more O at 3.75 to 3.84 Å]", "La2": "11 O at 2.38 to 2.91 Å", "Si1": "6 O (2 at 1.75, 2 at 1.77 and 2 at 1.89 Å) [SiO₆ octahedron, angles 80 to 98°]", "Si2": "4 O (1 at 1.59, 1 at 1.60 and 2 at 1.65 Å) [SiO₄ tetrahedron, angles 108 to 114°]", "Si3": "5 O (2 at 1.68, 1 at 1.73 and 2 at 1.81 Å) [SiO₅ square pyramid]", "O1 and O6": "2 Si at 1.65 to 1.81 Å (104 to 127° apart) and 2 La at 2.56 to 2.72 Å", "O2": "2 Si at 1.75 Å (96° apart) and 2 La at 2.69 and 2.91 Å", "O3": "1 Si at 1.60 Å and 4 La (1 at 2.44, 1 at 2.82 and 2 at 2.85 Å)", "O4": "1 Si at 1.59 Å and 4 La (1 at 2.38, 2 at 3.21 and 1 at 3.31 Å)", "O5": "3 Si (1 at 1.73 and 2 at 1.89 Å)", "O7": "1 Si at 1.68 Å and 3 La (1 at 2.42, 1 at 2.45 and 1 at 2.61 Å)"}, "shortest_distances_of_other_pairs_Å": {"Si–Si": 2.6, "La–Si": 3.38, "La–La": 3.63}, "lowest_mixture_of_other_formulas": [{"formula": "La2Si2O7", "space_group": "P-1", "share_of_atoms": 0.786, "formation_energy_eV_per_atom": -3.49, "structure_is_from": "the Materials Project"}, {"formula": "SiO2", "space_group": "P3_221", "share_of_atoms": 0.214, "formation_energy_eV_per_atom": -3.021, "structure_is_from": "the Materials Project"}], "energy_above_that_mixture_meV_per_atom": 72}, "structure": {"cell": {"a": 16.622, "b": 5.489, "c": 7.393, "beta": 111.34}, "sites": [["La", "4i", 0.1135, 0, 0.7141], ["La", "4i", 0.2102, 0, 0.3297], ["Si", "4g", 0, 0.2367, 0], ["Si", "4i", 0.3314, 0, 0.9566], ["Si", "4i", 0.4316, 0, 0.5732], ["O", "4h", 0, 0.2976, 0.5], ["O", "4i", 0.0222, 0, 0.1703], ["O", "4i", 0.2635, 0, 0.7374], ["O", "4i", 0.2877, 0, 0.1154], ["O", "4i", 0.4762, 0, 0.8238], ["O", "8j", 0.1083, 0.254, 0.0135], ["O", "8j", 0.1436, 0.2792, 0.4876]], "relaxed_in": "r²SCAN", "before_relaxation": {"source": "a calculated one from the Alexandria database", "space_group": "C2/m", "cell": {"a": 16.675, "b": 5.53, "c": 7.472, "beta": 110.9}, "sites": [["La", "4i", 0.1128, 0, 0.7122], ["La", "4i", 0.21, 0, 0.3274], ["Si", "4g", 0, 0.2363, 0], ["Si", "4i", 0.331, 0, 0.9595], ["Si", "4i", 0.4312, 0, 0.5742], ["O", "4h", 0, 0.2967, 0.5], ["O", "4i", 0.0221, 0, 0.1702], ["O", "4i", 0.2623, 0, 0.7425], ["O", "4i", 0.2888, 0, 0.1218], ["O", "4i", 0.4759, 0, 0.8239], ["O", "8j", 0.1088, 0.2528, 0.0118], ["O", "8j", 0.1444, 0.2786, 0.4864]]}}, "notes_on_the_results": {"notes": ["Through its 11 O, La1 shares faces with 4 La, edges with 3 La and 7 Si, and corners with 3 La and 2 Si. Through its 11 O, La2 shares faces with 6 La, edges with 5 Si, and corners with 3 La and 4 Si. Through its 6 O, Si1 shares edges with 4 La and 2 Si, and corners with 4 Si (Si–O–Si 127 to 130°). Through its 4 O, Si2 shares edges with 5 La, and corners with 2 La and 2 Si (Si–O–Si 127°). Through its 5 O, Si3 shares edges with 3 La and 1 Si, and corners with 4 La and 2 Si (Si–O–Si 130°).", "Another structure of this formula, one from the Materials Project in space group P6_3/m, lies 29 meV per atom below the crystal. That structure has a formation energy of −3.347 eV per atom and 14.5 Å³ per atom, and is listed with 28 atoms in its primitive cell. On its own mesh of k-points, that structure's gap is 4.9 eV in r²SCAN.", "No moments survive from a start with parallel spins.", "The band gap is direct, at the zone-boundary point k = (1, 0, 0). Here k is in the reciprocal axes of the conventional cell."]}, "run_times": {"relaxation_and_ground_state": ["The learned potential PET-MAD, first guess at the structure, which DFT may not use (28 atoms): 19 s on 4 vCPUs (Intel Xeon).", "r²SCAN single point, 2 runs (28 atoms): 9 s (36 k-points, spin-polarised) and 13 s (135 k-points) on 16 vCPUs (AMD EPYC).", "r²SCAN relaxation (28 atoms, 36 k-points, 6 steps): 16 s on 16 vCPUs (AMD EPYC).", "r²SCAN single point with band energies, 2 runs (28 atoms, 36 k-points): 10 s (bands at 20 k-points) and 14 s (bands at 68 k-points) on 16 vCPUs (AMD EPYC).", "Together these used 18 vCPU-minutes."]}}